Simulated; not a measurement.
{"material": "MgRh on SiGe(110)", "family": "metallic compounds on silicon and germanium", "design": {"semiconductor": "SiGe", "face": "(110)", "contact": "MgRh"}, "name": "MgRh on SiGe(110)", "semiconductor": "SiGe", "semiconductor_face": "(110)", "contact": "MgRh", "contact_structure": "relaxed from COD 1539836", "contact_space_group": "Pm-3m", "spin": "none, so any magnetic order is left out", "terminating_element": null, "segregated_element": null, "method": "Periodic cells of alternating semiconductor and contact, each with two interfaces and its own orientation of the contact, which takes the strain. The learned potential PET-MAD chose each cell's endings and arrangement. Our DFT code then relaxed all but the semiconductor's middle in r²SCAN (PAW, 480 eV). A barrier joins r²SCAN's Fermi level to the bulk's HSE06 band edges through the electrostatic potential in that middle, with spin–orbit coupling in the valence edge. It and the interface energy are means of the cell's two interfaces. The interface energy is against the bulk semiconductor and the strained contact, whose strain energy is the learned potential's, at the chemical potentials given, which are in the middle of any range that is left free, and against the pure element for any added atoms. That with no reservoir has each cell at the potentials that favour it least, of those that the two crystals allow. A relaxation has settled once its forces are under 0.12 eV/Å and the next step promises under 0.03 eV, or once they are under 0.35 eV/Å and two steps have gained under 0.03 eV.", "check_against_measurements": {"summary": "This method failed its comparison with measurements on such contacts. Against published barriers of 12 compound contacts on Si and Ge, half of them sputtered nitrides and most with one reading, it was 0.30 eV off (root mean square). The difference between two contacts was 0.36 eV off, which is worse than the 0.26 eV of predicting none, and had the right sign in only 7 of 18 pairs that differ by 0.2 eV or more. Three of the nitrides, including the worst miss, had an amorphous layer at the interface, which the calculation lacks, but it fails without them too. SiGe and interface energies are unchecked. So these values are this method's, and aren't known to be a real contact's.", "properties": {}}, "notes": ["every interface is clean and at 0 K; the search lets the outer 3 to 4 Å of each crystal mix, which for a reactive metal can take up most or all of the contact, as that may be only 11 Å thick", "the search is short and can miss the lowest arrangement, and the barriers have no image lowering or band bending", "the k-mesh is shifted to leave out the zone's centre, so states at a band's very edge aren't sampled; a negative barrier means that the Fermi level lies in the band, and its size is rough", "VASP supplied the band edges' small steps from the k-mesh to the true extrema, and the spin–orbit shift", "SiGe is an ordered crystal, which stands for the alloy with equal parts"], "caution": "Some of these results are doubtful; see the notes after them.", "electron_barrier_eV": 0.78, "hole_barrier_eV": 0.25, "hse06_band_gap_eV": 1.03, "interface_energy_J_per_m2": -0.64, "interface_energy_with_no_reservoir_J_per_m2": -0.27, "values_are": "means over the cells", "cells_without_a_result": 0, "barrier_standard_error_eV": 0.07, "barrier_standard_error_is": "from the 0.14 eV by which such a contact's cells usually scatter", "chemical_potentials_against_the_elements_eV": {"Si": 0.01, "Ge": 0.01, "Mg": -0.47, "Rh": -0.47}, "cells": [{"contact_face": "(100)", "contact_strains_percent": [3.6, -2.3], "area_angstrom2": 87.0, "formula": "Ge57Mg37Rh46Si56", "electron_barrier_eV": 0.77, "hole_barrier_eV": 0.26, "interface_energy_J_per_m2": -0.7, "k_mesh": [4, 4, 1], "largest_force_eV_per_angstrom": 0.093, "relaxation_settled": true, "thickest_mixed_layer_angstrom": 1.8, "contact_atoms": 83, "contact_atoms_over_3.6_angstrom_from_the_semiconductors": 46, "structure_from_the_learned_potential": {"lattice_angstrom": [[7.841, 5.545, 0.0], [-7.841, 5.545, 0.0], [-1.77, -2.531, 41.139]], "species": ["Rh", "Rh", "Rh", "Rh", "Rh", "Rh", "Rh", "Rh", "Rh", "Mg", "Mg", "Mg", "Mg", "Mg", "Mg", "Mg", "Mg", "Mg", "Rh", "Rh", "Rh", "Rh", "Rh", "Rh", "Rh", "Rh", "Rh", "Si", "Si", "Si", "Si", "Si", "Ge", "Ge", "Ge", "Ge", "Rh", "Ge", "Ge", "Ge", "Ge", "Si", "Si", "Si", "Ge", "Ge", "Si", "Ge", "Si", "Si", "Si", "Ge", "Ge", "Si", "Si", "Si", "Si", "Ge", "Ge", "Ge", "Ge", "Si", "Si", "Si", "Si", "Ge", "Ge", "Ge", "Ge", "Si", "Si", "Si", "Si", "Ge", "Ge", "Ge", "Ge", "Si", "Si", "Si", "Si", "Ge", "Ge", "Ge", "Ge", "Si", "Si", "Si", "Si", "Ge", "Ge", "Ge", "Ge", "Si", "Si", "Si", "Si", "Ge", "Ge", "Ge", "Ge", "Si", "Si", "Si", "Si", "Ge", "Ge", "Ge", "Ge", "Ge", "Ge", "Si", "Ge", "Si", "Si", "Ge", "Si", "Ge", "Si", "Si", "Ge", "Ge", "Si", "Si", "Ge", "Si", "Si", "Ge", "Ge", "Ge", "Si", "Si", "Ge", "Mg", "Ge", "Ge", "Ge", "Si", "Si", "Si", "Ge", "Si", "Rh", "Rh", "Rh", "Rh", "Rh", "Rh", "Rh", "Rh", "Rh", "Mg", "Mg", "Mg", "Mg", "Mg", "Mg", "Mg", "Mg", "Mg", "Rh", "Rh", "Rh", "Rh", "Rh", "Rh", "Rh", "Rh", "Rh", "Mg", "Mg", "Mg", "Mg", "Mg", "Mg", "Mg", "Mg", "Mg", "Rh", "Rh", "Rh", "Rh", "Rh", "Rh", "Rh", "Rh", "Rh", "Mg", "Mg", "Mg", "Mg", "Mg", "Mg", "Mg", "Mg", "Mg"], "cartesian_positions_angstrom": [[5.321, 4.051, -16.512], [-4.248, 7.148, -16.514], [-0.767, 0.956, -16.51], [-3.398, 2.82, -16.504], [-6.008, 4.659, -16.506], [0.093, 7.746, -16.5], [0.963, 3.437, -16.494], [2.707, 5.894, -16.492], [-1.639, 5.272, -16.491], [-3.829, 5.001, -15.059], [1.428, 1.276, -15.064], [4.896, 6.199, -15.043], [2.253, 8.043, -15.028], [-2.072, 7.459, -15.029], [0.535, 5.59, -15.01], [-1.224, 3.091, -15.019], [3.155, 3.757, -14.992], [-0.353, 9.891, -15.0], [-3.552, 2.871, -13.264], [-1.702, 5.208, -13.254], [-5.917, 4.71, -13.248], [-0.636, 0.905, -13.242], [0.941, 3.4, -13.219], [-4.201, 7.209, -13.211], [0.102, 7.719, -13.172], [2.717, 5.896, -13.129], [5.307, 4.085, -12.956], [4.974, 6.42, -12.3], [-2.054, 7.312, -12.199], [1.518, 1.355, -12.17], [2.224, 8.059, -12.068], [3.007, 3.717, -12.066], [0.431, 5.489, -12.042], [-3.825, 4.953, -11.978], [-1.296, 2.981, -11.941], [-0.098, 9.943, -11.974], [3.924, 5.281, -10.521], [-2.104, 9.306, -10.469], [-1.933, 1.454, -9.863], [2.235, 7.051, -9.808], [-5.971, 6.781, -9.774], [0.183, 5.791, -9.71], [-0.097, 10.944, -9.69], [-3.944, 5.538, -9.677], [-1.956, 6.868, -9.653], [3.855, 4.264, -8.101], [1.956, 2.779, -7.931], [0.028, 4.186, -7.908], [-1.942, 2.79, -7.86], [2.02, 8.318, -7.802], [-2.044, 8.352, -7.74], [-3.892, 4.149, -7.758], [-0.003, 9.618, -7.725], [-3.929, 5.572, -5.847], [0.01, 0.016, -5.86], [0.013, 5.534, -5.9], [3.916, 5.5, -5.97], [1.983, 6.912, -5.872], [-1.962, 6.91, -5.837], [5.875, 6.924, -5.902], [-5.88, 6.967, -5.914], [-1.96, 8.317, -3.921], [1.96, 2.772, -3.921], [1.96, 8.317, -3.921], [-1.96, 2.772, -3.921], [-3.921, 4.158, -3.921], [0.0, 9.703, -3.921], [0.0, 4.158, -3.921], [3.921, 4.158, -3.921], [0.0, 0.0, -1.96], [3.921, 5.545, -1.96], [-3.921, 5.545, -1.96], [0.0, 5.545, -1.96], [-1.96, 6.931, -1.96], [-5.881, 6.931, -1.96], [1.96, 6.931, -1.96], [5.881, 6.931, -1.96], [1.96, 2.772, 0.0], [-1.96, 2.772, 0.0], [-1.96, 8.317, 0.0], [1.96, 8.317, 0.0], [0.0, 9.703, 0.0], [3.921, 4.158, 0.0], [-3.921, 4.158, 0.0], [0.0, 4.158, 0.0], [3.921, 5.545, 1.96], [0.0, 5.545, 1.96], [-7.841, 5.545, 1.96], [-3.921, 5.545, 1.96], [-5.881, 6.931, 1.96], [5.881, 6.931, 1.96], [-1.96, 6.931, 1.96], [1.96, 6.931, 1.96], [-1.96, 2.772, 3.921], [1.96, 8.317, 3.921], [1.96, 2.772, 3.921], [-1.96, 8.317, 3.921], [3.921, 4.158, 3.921], [0.0, 4.158, 3.921], [0.0, 9.703, 3.921], [-3.921, 4.158, 3.921], [-0.011, 5.538, 5.881], [-3.919, 5.541, 5.876], [3.916, 5.538, 5.908], [0.0, -0.001, 5.894], [5.879, 6.93, 5.904], [1.954, 6.924, 5.88], [-5.875, 6.93, 5.88], [-1.965, 6.932, 5.869], [-3.919, 4.149, 7.833], [-0.006, 4.144, 7.84], [-1.971, 8.329, 7.814], [-0.01, 9.701, 7.862], [1.967, 8.321, 7.832], [1.95, 2.771, 7.841], [3.915, 4.173, 7.905], [-1.971, 2.744, 7.9], [-1.961, 6.874, 9.7], [-3.946, 5.577, 9.753], [0.048, 5.585, 9.752], [-5.944, 6.892, 9.768], [2.0, 6.951, 9.798], [-0.052, 11.056, 9.859], [3.904, 5.516, 9.945], [5.879, 6.945, 9.936], [-2.017, 8.17, 11.665], [2.014, 8.424, 11.68], [-3.893, 4.304, 11.74], [-0.085, 9.584, 11.754], [0.132, 4.361, 11.779], [1.811, 2.622, 11.775], [-1.879, 3.003, 11.79], [3.842, 3.959, 11.846], [4.843, 6.089, 13.852], [1.483, 1.339, 13.89], [-2.082, 7.338, 13.92], [2.253, 7.888, 13.984], [0.41, 5.412, 14.075], [-3.873, 4.943, 14.098], [-0.357, 9.881, 14.148], [-1.394, 2.889, 14.18], [3.266, 3.825, 14.326], [-6.019, 4.644, 15.138], [0.063, 7.648, 15.141], [-4.233, 7.108, 15.166], [-1.725, 5.194, 15.168], [0.968, 3.388, 15.228], [-0.604, 0.851, 15.242], [2.485, 5.822, 15.262], [-2.395, 9.425, 15.317], [-3.584, 2.875, 15.313], [4.869, 6.136, 16.955], [1.413, 1.208, 17.011], [-2.088, 7.35, 17.023], [2.199, 8.009, 17.026], [0.471, 5.52, 17.035], [-1.246, 3.05, 17.033], [-3.873, 4.93, 17.037], [-0.319, 9.82, 17.046], [3.124, 3.68, 17.076], [-3.431, 2.743, 18.495], [-0.796, 0.895, 18.498], [2.679, 5.845, 18.501], [5.314, 3.984, 18.507], [-1.681, 5.207, 18.518], [0.934, 3.36, 18.52], [-4.282, 7.064, 18.526], [0.067, 7.674, 18.532], [-6.027, 4.603, 18.536], [-3.846, 4.899, 20.059], [-2.111, 7.373, 20.057], [-0.368, 9.838, 20.06], [-1.246, 3.05, 20.047], [0.509, 5.517, 20.053], [2.252, 7.986, 20.057], [1.371, 1.215, 20.055], [3.12, 3.682, 20.053], [4.862, 6.138, 20.033], [-6.028, 4.6, 21.574], [-4.291, 7.063, 21.579], [5.293, 3.986, 21.574], [-3.412, 2.741, 21.576], [-1.67, 5.21, 21.572], [0.071, 7.677, 21.574], [-0.811, 0.903, 21.575], [0.936, 3.366, 21.578], [2.687, 5.832, 21.572], [-3.844, 4.898, 23.093], [-2.107, 7.368, 23.093], [-0.363, 9.836, 23.091], [-1.24, 3.058, 23.1], [0.505, 5.521, 23.094], [2.249, 7.99, 23.094], [1.366, 1.215, 23.098], [3.116, 3.681, 23.096], [4.859, 6.136, 23.102]]}, "structure_relaxed_in_r2scan": {"lattice_angstrom": [[7.841, 5.545, 0.0], [-7.841, 5.545, 0.0], [-1.778, -2.497, 41.144]], "species": ["Rh", "Rh", "Rh", "Rh", "Rh", "Rh", "Rh", "Rh", "Rh", "Mg", "Mg", "Mg", "Mg", "Mg", "Mg", "Mg", "Mg", "Mg", "Rh", "Rh", "Rh", "Rh", "Rh", "Rh", "Rh", "Rh", "Rh", "Si", "Si", "Si", "Si", "Si", "Ge", "Ge", "Ge", "Ge", "Rh", "Ge", "Ge", "Ge", "Ge", "Si", "Si", "Si", "Ge", "Ge", "Si", "Ge", "Si", "Si", "Si", "Ge", "Ge", "Si", "Si", "Si", "Si", "Ge", "Ge", "Ge", "Ge", "Si", "Si", "Si", "Si", "Ge", "Ge", "Ge", "Ge", "Si", "Si", "Si", "Si", "Ge", "Ge", "Ge", "Ge", "Si", "Si", "Si", "Si", "Ge", "Ge", "Ge", "Ge", "Si", "Si", "Si", "Si", "Ge", "Ge", "Ge", "Ge", "Si", "Si", "Si", "Si", "Ge", "Ge", "Ge", "Ge", "Si", "Si", "Si", "Si", "Ge", "Ge", "Ge", "Ge", "Ge", "Ge", "Si", "Ge", "Si", "Si", "Ge", "Si", "Ge", "Si", "Si", "Ge", "Ge", "Si", "Si", "Ge", "Si", "Si", "Ge", "Ge", "Ge", "Si", "Si", "Ge", "Mg", "Ge", "Ge", "Ge", "Si", "Si", "Si", "Ge", "Si", "Rh", "Rh", "Rh", "Rh", "Rh", "Rh", "Rh", "Rh", "Rh", "Mg", "Mg", "Mg", "Mg", "Mg", "Mg", "Mg", "Mg", "Mg", "Rh", "Rh", "Rh", "Rh", "Rh", "Rh", "Rh", "Rh", "Rh", "Mg", "Mg", "Mg", "Mg", "Mg", "Mg", "Mg", "Mg", "Mg", "Rh", "Rh", "Rh", "Rh", "Rh", "Rh", "Rh", "Rh", "Rh", "Mg", "Mg", "Mg", "Mg", "Mg", "Mg", "Mg", "Mg", "Mg"], "cartesian_positions_angstrom": [[5.341, 4.01, -16.508], [-4.235, 7.117, -16.523], [-0.754, 0.928, -16.508], [-3.381, 2.779, -16.498], [-5.994, 4.624, -16.512], [0.117, 7.717, -16.511], [0.981, 3.403, -16.496], [2.716, 5.857, -16.498], [-1.624, 5.234, -16.494], [-3.822, 4.965, -15.047], [1.443, 1.243, -15.042], [4.9, 6.154, -15.03], [2.27, 8.006, -15.016], [-2.048, 7.407, -15.04], [0.547, 5.564, -15.004], [-1.209, 3.059, -15.006], [3.173, 3.719, -14.988], [-0.323, 9.863, -15.0], [-3.51, 2.805, -13.275], [-1.683, 5.178, -13.276], [-5.916, 4.678, -13.225], [-0.679, 0.906, -13.24], [0.963, 3.364, -13.216], [-4.193, 7.168, -13.215], [0.118, 7.738, -13.177], [2.732, 5.84, -13.153], [5.39, 3.982, -13.119], [4.941, 6.333, -12.253], [-2.027, 7.256, -12.229], [1.514, 1.326, -12.158], [2.262, 8.025, -12.05], [3.061, 3.713, -12.081], [0.447, 5.473, -12.05], [-3.789, 4.872, -11.972], [-1.261, 2.988, -11.888], [-0.126, 9.942, -11.944], [3.839, 5.295, -10.425], [-2.247, 9.266, -10.591], [-1.95, 1.457, -9.869], [2.205, 7.102, -9.785], [-5.958, 6.775, -9.762], [0.185, 5.806, -9.711], [-0.095, 10.975, -9.671], [-3.939, 5.517, -9.675], [-1.973, 6.889, -9.642], [3.874, 4.277, -8.059], [1.967, 2.794, -7.924], [0.014, 4.175, -7.911], [-1.958, 2.775, -7.841], [2.006, 8.339, -7.776], [-2.046, 8.352, -7.712], [-3.896, 4.15, -7.741], [-0.026, 9.619, -7.732], [-3.928, 5.576, -5.84], [0.007, 0.014, -5.859], [0.007, 5.53, -5.9], [3.916, 5.511, -5.946], [1.973, 6.909, -5.862], [-1.964, 6.906, -5.828], [5.876, 6.92, -5.884], [-5.886, 6.967, -5.915], [-1.96, 8.317, -3.921], [1.96, 2.772, -3.921], [1.96, 8.317, -3.921], [-1.96, 2.772, -3.921], [-3.921, 4.158, -3.921], [0.0, 9.703, -3.921], [0.0, 4.158, -3.921], [3.921, 4.158, -3.921], [0.0, 0.0, -1.96], [3.921, 5.545, -1.96], [-3.921, 5.545, -1.96], [0.0, 5.545, -1.96], [-1.96, 6.931, -1.96], [-5.881, 6.931, -1.96], [1.96, 6.931, -1.96], [5.881, 6.931, -1.96], [1.96, 2.772, 0.0], [-1.96, 2.772, 0.0], [-1.96, 8.317, 0.0], [1.96, 8.317, 0.0], [0.0, 9.703, 0.0], [3.921, 4.158, 0.0], [-3.921, 4.158, 0.0], [0.0, 4.158, 0.0], [3.921, 5.545, 1.96], [0.0, 5.545, 1.96], [-7.841, 5.545, 1.96], [-3.921, 5.545, 1.96], [-5.881, 6.931, 1.96], [5.881, 6.931, 1.96], [-1.96, 6.931, 1.96], [1.96, 6.931, 1.96], [-1.96, 2.772, 3.921], [1.96, 8.317, 3.921], [1.96, 2.772, 3.921], [-1.96, 8.317, 3.921], [3.921, 4.158, 3.921], [0.0, 4.158, 3.921], [0.0, 9.703, 3.921], [-3.921, 4.158, 3.921], [-0.009, 5.541, 5.874], [-3.915, 5.545, 5.869], [3.92, 5.542, 5.901], [0.002, 0.003, 5.887], [5.88, 6.934, 5.902], [1.955, 6.924, 5.877], [-5.873, 6.929, 5.871], [-1.964, 6.93, 5.862], [-3.923, 4.154, 7.817], [0.001, 4.143, 7.822], [-1.96, 8.326, 7.803], [-0.01, 9.702, 7.845], [1.97, 8.329, 7.817], [1.959, 2.778, 7.82], [3.928, 4.169, 7.888], [-1.972, 2.76, 7.887], [-1.958, 6.87, 9.683], [-3.942, 5.582, 9.726], [0.057, 5.596, 9.717], [-5.939, 6.891, 9.73], [2.004, 6.957, 9.775], [-0.046, 11.061, 9.828], [3.904, 5.519, 9.916], [5.887, 6.952, 9.919], [-2.014, 8.161, 11.645], [2.012, 8.427, 11.653], [-3.892, 4.324, 11.725], [-0.086, 9.596, 11.732], [0.175, 4.414, 11.767], [1.796, 2.6, 11.744], [-1.849, 3.057, 11.736], [3.835, 3.943, 11.815], [4.853, 6.076, 13.81], [1.479, 1.315, 13.866], [-2.071, 7.312, 13.896], [2.232, 7.877, 13.953], [0.427, 5.44, 14.048], [-3.87, 4.96, 14.067], [-0.339, 9.897, 14.108], [-1.391, 2.876, 14.119], [3.261, 3.812, 14.272], [-6.007, 4.64, 15.141], [0.059, 7.65, 15.15], [-4.221, 7.106, 15.167], [-1.715, 5.18, 15.163], [0.966, 3.392, 15.192], [-0.626, 0.855, 15.237], [2.531, 5.818, 15.247], [-2.401, 9.44, 15.289], [-3.575, 2.848, 15.272], [4.877, 6.134, 16.94], [1.423, 1.211, 16.989], [-2.086, 7.347, 17.004], [2.2, 8.014, 17.006], [0.474, 5.518, 17.006], [-1.244, 3.048, 16.999], [-3.863, 4.924, 17.009], [-0.312, 9.815, 17.024], [3.13, 3.676, 17.041], [-3.425, 2.742, 18.487], [-0.785, 0.896, 18.482], [2.685, 5.846, 18.478], [5.319, 3.984, 18.498], [-1.68, 5.197, 18.508], [0.938, 3.361, 18.5], [-4.27, 7.065, 18.516], [0.069, 7.669, 18.525], [-6.014, 4.609, 18.528], [-3.844, 4.898, 20.046], [-2.102, 7.37, 20.041], [-0.362, 9.838, 20.042], [-1.235, 3.046, 20.029], [0.516, 5.515, 20.032], [2.257, 7.985, 20.039], [1.378, 1.216, 20.039], [3.123, 3.684, 20.03], [4.868, 6.138, 20.015], [-6.026, 4.598, 21.572], [-4.283, 7.065, 21.57], [5.294, 3.989, 21.566], [-3.401, 2.74, 21.569], [-1.66, 5.21, 21.565], [0.08, 7.677, 21.566], [-0.806, 0.904, 21.57], [0.945, 3.368, 21.571], [2.697, 5.828, 21.566], [-3.834, 4.898, 23.094], [-2.104, 7.372, 23.097], [-0.362, 9.836, 23.098], [-1.234, 3.058, 23.105], [0.518, 5.521, 23.098], [2.258, 7.984, 23.101], [1.375, 1.216, 23.101], [3.121, 3.674, 23.104], [4.864, 6.136, 23.108]]}}, {"contact_face": "(110)", "contact_strains_percent": [3.6, 3.6], "area_angstrom2": 43.5, "formula": "Ge28Mg20Rh24Si28", "electron_barrier_eV": 0.66, "hole_barrier_eV": 0.37, "interface_energy_J_per_m2": -0.83, "rough_electron_barriers_at_the_semiconductors_upper_and_lower_faces_from_the_field_in_its_middle_eV": [0.83, 0.5], "k_mesh": [6, 4, 1], "largest_force_eV_per_angstrom": 0.095, "relaxation_settled": true, "thickest_mixed_layer_angstrom": 2.6, "contact_atoms": 44, "contact_atoms_over_3.6_angstrom_from_the_semiconductors": 22, "structure_from_the_learned_potential": {"lattice_angstrom": [[0.0, 5.545, 0.0], [-7.841, 0.0, 0.0], [0.392, -0.684, 42.4]], "species": ["Mg", "Mg", "Rh", "Mg", "Rh", "Rh", "Si", "Mg", "Mg", "Rh", "Rh", "Rh", "Ge", "Si", "Rh", "Ge", "Mg", "Ge", "Si", "Si", "Ge", "Si", "Ge", "Ge", "Si", "Si", "Si", "Ge", "Ge", "Si", "Si", "Ge", "Ge", "Si", "Si", "Ge", "Ge", "Si", "Si", "Ge", "Ge", "Si", "Si", "Ge", "Ge", "Si", "Si", "Ge", "Ge", "Si", "Si", "Ge", "Ge", "Ge", "Ge", "Si", "Si", "Si", "Ge", "Si", "Ge", "Ge", "Si", "Ge", "Si", "Rh", "Rh", "Si", "Ge", "Si", "Rh", "Mg", "Rh", "Rh", "Mg", "Ge", "Rh", "Rh", "Rh", "Mg", "Mg", "Mg", "Mg", "Mg", "Mg", "Rh", "Rh", "Rh", "Mg", "Mg", "Mg", "Rh", "Rh", "Rh", "Mg", "Mg", "Mg", "Rh", "Rh", "Rh"], "cartesian_positions_angstrom": [[-3.3, 4.314, -16.127], [-5.9, 2.439, -16.066], [-5.858, 5.222, -16.063], [-0.659, 0.565, -16.03], [-3.234, 1.536, -15.978], [-0.714, 3.322, -15.919], [-2.071, 2.504, -14.209], [-7.073, 4.415, -13.973], [-4.573, 0.536, -13.93], [-4.532, 3.302, -13.83], [-2.064, 4.905, -13.725], [-7.22, 1.727, -13.687], [-0.728, 0.533, -12.169], [-5.708, 2.341, -12.089], [-2.875, 1.825, -12.04], [-3.515, 4.224, -11.822], [-0.718, 3.325, -11.623], [-5.873, 1.364, -9.854], [-3.896, 5.532, -9.84], [-0.023, 5.532, -9.825], [-1.978, 1.41, -9.717], [-5.858, 2.743, -7.879], [-3.934, 4.166, -7.85], [-7.818, 4.128, -7.854], [-1.974, 2.809, -7.808], [-3.926, -0.001, -5.885], [0.009, -0.003, -5.894], [-5.877, 1.39, -5.888], [-1.957, 1.381, -5.878], [-1.96, 2.772, -3.921], [-5.881, 2.772, -3.921], [-3.921, 4.158, -3.921], [0.0, 4.158, -3.921], [0.0, 0.0, -1.96], [-3.921, 0.0, -1.96], [-1.96, 1.386, -1.96], [-5.881, 1.386, -1.96], [-5.881, 2.772, 0.0], [-1.96, 2.772, 0.0], [0.0, 4.158, 0.0], [-3.921, 4.158, 0.0], [-3.921, 0.0, 1.96], [0.0, 0.0, 1.96], [-5.881, 1.386, 1.96], [-1.96, 1.386, 1.96], [-1.96, 2.772, 3.921], [-5.881, 2.772, 3.921], [-3.921, 4.158, 3.921], [0.0, 4.158, 3.921], [-0.002, -0.003, 5.892], [-3.926, -0.003, 5.882], [-1.958, 1.39, 5.888], [-5.887, 1.383, 5.885], [-3.948, 4.127, 7.823], [-7.826, 4.178, 7.875], [-1.947, 2.794, 7.844], [-5.907, 2.738, 7.872], [-3.916, 5.573, 9.727], [-1.95, 1.364, 9.753], [-0.01, 5.509, 9.898], [-5.882, 1.422, 9.896], [-3.81, 4.353, 11.75], [-5.795, 2.94, 11.816], [-0.019, 4.134, 11.89], [-2.262, 2.392, 11.886], [-2.98, 0.602, 13.505], [-0.858, 2.507, 13.742], [-0.495, 0.09, 13.735], [-5.306, 1.589, 13.745], [-2.852, 3.781, 14.011], [-6.921, 0.91, 15.448], [-6.756, 3.668, 15.552], [-4.046, 2.623, 15.59], [-1.524, 4.665, 15.675], [-4.267, 5.417, 15.753], [-1.613, 1.704, 15.947], [-0.294, 2.72, 17.714], [-5.523, 4.496, 17.778], [-2.866, 0.85, 17.811], [-5.521, 1.75, 17.825], [-0.208, 5.469, 17.891], [-2.907, 3.638, 17.903], [-6.805, 3.602, 19.966], [-4.215, 5.437, 19.972], [-1.559, 1.782, 19.959], [-6.795, 0.842, 19.967], [-4.203, 2.656, 19.958], [-1.572, 4.549, 19.963], [-5.504, 1.751, 22.102], [-2.884, 3.609, 22.086], [-0.266, 5.464, 22.094], [-5.509, 4.518, 22.097], [-2.878, 0.839, 22.077], [-0.269, 2.691, 22.096], [-4.188, 5.466, 24.186], [-1.572, 1.765, 24.22], [-6.816, 3.597, 24.228], [-4.198, 2.68, 24.214], [-1.567, 4.547, 24.228], [-6.817, 0.826, 24.246]]}, "structure_relaxed_in_r2scan": {"lattice_angstrom": [[0.0, 5.545, 0.0], [-7.841, 0.0, 0.0], [0.416, -0.69, 42.406]], "species": ["Mg", "Mg", "Rh", "Mg", "Rh", "Rh", "Si", "Mg", "Mg", "Rh", "Rh", "Rh", "Ge", "Si", "Rh", "Ge", "Mg", "Ge", "Si", "Si", "Ge", "Si", "Ge", "Ge", "Si", "Si", "Si", "Ge", "Ge", "Si", "Si", "Ge", "Ge", "Si", "Si", "Ge", "Ge", "Si", "Si", "Ge", "Ge", "Si", "Si", "Ge", "Ge", "Si", "Si", "Ge", "Ge", "Si", "Si", "Ge", "Ge", "Ge", "Ge", "Si", "Si", "Si", "Ge", "Si", "Ge", "Ge", "Si", "Ge", "Si", "Rh", "Rh", "Si", "Ge", "Si", "Rh", "Mg", "Rh", "Rh", "Mg", "Ge", "Rh", "Rh", "Rh", "Mg", "Mg", "Mg", "Mg", "Mg", "Mg", "Rh", "Rh", "Rh", "Mg", "Mg", "Mg", "Rh", "Rh", "Rh", "Mg", "Mg", "Mg", "Rh", "Rh", "Rh"], "cartesian_positions_angstrom": [[-3.315, 4.334, -16.137], [-5.923, 2.461, -16.079], [-5.873, 5.261, -16.079], [-0.686, 0.566, -16.021], [-3.286, 1.551, -16.046], [-0.73, 3.316, -15.909], [-2.154, 2.488, -14.28], [-7.071, 4.433, -14.001], [-4.557, 0.539, -13.958], [-4.535, 3.303, -13.851], [-2.054, 4.852, -13.675], [-7.177, 1.77, -13.639], [-0.697, 0.516, -12.182], [-5.625, 2.315, -12.08], [-2.854, 1.827, -12.087], [-3.566, 4.231, -11.822], [-0.723, 3.316, -11.666], [-5.844, 1.381, -9.837], [-3.891, 5.499, -9.803], [-0.0, 5.561, -9.818], [-1.991, 1.408, -9.736], [-5.855, 2.742, -7.857], [-3.934, 4.16, -7.82], [-7.82, 4.131, -7.86], [-1.969, 2.801, -7.817], [-3.92, 0.005, -5.873], [0.014, -0.01, -5.895], [-5.879, 1.386, -5.879], [-1.95, 1.381, -5.881], [-1.96, 2.772, -3.921], [-5.881, 2.772, -3.921], [-3.921, 4.158, -3.921], [0.0, 4.158, -3.921], [0.0, 0.0, -1.96], [-3.921, 0.0, -1.96], [-1.96, 1.386, -1.96], [-5.881, 1.386, -1.96], [-5.881, 2.772, 0.0], [-1.96, 2.772, 0.0], [0.0, 4.158, 0.0], [-3.921, 4.158, 0.0], [-3.921, 0.0, 1.96], [0.0, 0.0, 1.96], [-5.881, 1.386, 1.96], [-1.96, 1.386, 1.96], [-1.96, 2.772, 3.921], [-5.881, 2.772, 3.921], [-3.921, 4.158, 3.921], [0.0, 4.158, 3.921], [-0.001, 0.002, 5.886], [-3.927, -0.001, 5.88], [-1.959, 1.392, 5.889], [-5.888, 1.385, 5.882], [-3.95, 4.136, 7.826], [-7.827, 4.183, 7.862], [-1.946, 2.804, 7.84], [-5.907, 2.746, 7.861], [-3.918, 5.591, 9.716], [-1.949, 1.375, 9.753], [-0.016, 5.501, 9.884], [-5.89, 1.425, 9.886], [-3.786, 4.378, 11.742], [-5.768, 2.946, 11.793], [-0.009, 4.127, 11.893], [-2.244, 2.418, 11.882], [-2.955, 0.576, 13.511], [-0.886, 2.506, 13.774], [-0.451, 0.083, 13.723], [-5.307, 1.595, 13.742], [-2.859, 3.788, 14.019], [-6.909, 0.917, 15.441], [-6.752, 3.671, 15.535], [-4.024, 2.603, 15.592], [-1.518, 4.661, 15.678], [-4.276, 5.403, 15.74], [-1.61, 1.672, 15.958], [-0.276, 2.703, 17.715], [-5.534, 4.486, 17.785], [-2.875, 0.85, 17.818], [-5.517, 1.742, 17.822], [-0.207, 5.457, 17.888], [-2.906, 3.638, 17.895], [-6.808, 3.59, 19.967], [-4.213, 5.43, 19.979], [-1.556, 1.784, 19.957], [-6.79, 0.829, 19.968], [-4.2, 2.653, 19.957], [-1.571, 4.55, 19.961], [-5.503, 1.742, 22.103], [-2.882, 3.612, 22.083], [-0.263, 5.462, 22.092], [-5.516, 4.501, 22.089], [-2.867, 0.849, 22.068], [-0.263, 2.686, 22.091], [-4.199, 5.463, 24.151], [-1.561, 1.78, 24.203], [-6.818, 3.595, 24.225], [-4.191, 2.683, 24.206], [-1.568, 4.561, 24.226], [-6.827, 0.824, 24.252]]}}, {"contact_face": "(100)", "contact_strains_percent": [3.6, -2.3], "area_angstrom2": 87.0, "formula": "Ge60Mg38Rh46Si60", "electron_barrier_eV": 0.85, "hole_barrier_eV": 0.18, "interface_energy_J_per_m2": -0.51, "k_mesh": [4, 2, 1], "largest_force_eV_per_angstrom": 0.053, "relaxation_settled": true, "thickest_mixed_layer_angstrom": 1.9, "contact_atoms": 84, "contact_atoms_over_3.6_angstrom_from_the_semiconductors": 47, "structure_from_the_learned_potential": {"lattice_angstrom": [[3.921, 5.545, 0.0], [-11.762, 5.545, 0.0], [4.775, -2.633, 43.16]], "species": ["Rh", "Rh", "Rh", "Rh", "Rh", "Rh", "Rh", "Rh", "Rh", "Mg", "Mg", "Mg", "Mg", "Mg", "Mg", "Mg", "Mg", "Mg", "Rh", "Rh", "Rh", "Rh", "Rh", "Rh", "Rh", "Rh", "Rh", "Si", "Si", "Si", "Ge", "Ge", "Ge", "Ge", "Si", "Mg", "Si", "Rh", "Si", "Ge", "Ge", "Si", "Ge", "Si", "Ge", "Ge", "Si", "Ge", "Ge", "Si", "Ge", "Si", "Si", "Si", "Si", "Si", "Ge", "Si", "Ge", "Ge", "Ge", "Si", "Si", "Si", "Si", "Ge", "Ge", "Ge", "Ge", "Si", "Si", "Si", "Si", "Ge", "Ge", "Ge", "Ge", "Si", "Si", "Si", "Si", "Ge", "Ge", "Ge", "Ge", "Si", "Si", "Si", "Si", "Ge", "Ge", "Ge", "Ge", "Si", "Si", "Si", "Si", "Ge", "Ge", "Ge", "Ge", "Si", "Si", "Si", "Si", "Ge", "Ge", "Ge", "Ge", "Si", "Si", "Si", "Si", "Ge", "Ge", "Ge", "Ge", "Ge", "Ge", "Ge", "Si", "Ge", "Si", "Si", "Si", "Si", "Si", "Ge", "Ge", "Ge", "Si", "Ge", "Si", "Ge", "Ge", "Si", "Ge", "Si", "Ge", "Si", "Si", "Ge", "Mg", "Si", "Ge", "Ge", "Ge", "Rh", "Si", "Si", "Si", "Rh", "Rh", "Rh", "Rh", "Rh", "Rh", "Rh", "Rh", "Mg", "Mg", "Mg", "Mg", "Mg", "Mg", "Mg", "Mg", "Mg", "Rh", "Rh", "Rh", "Rh", "Rh", "Rh", "Rh", "Rh", "Rh", "Mg", "Mg", "Mg", "Mg", "Mg", "Mg", "Mg", "Mg", "Mg", "Rh", "Rh", "Rh", "Rh", "Rh", "Rh", "Rh", "Rh", "Rh", "Mg", "Mg", "Mg", "Mg", "Mg", "Mg", "Mg", "Mg", "Mg"], "cartesian_positions_angstrom": [[2.588, 6.038, -18.53], [-0.916, 3.567, -18.516], [-9.62, 8.502, -18.521], [-0.505, 6.641, -18.486], [-7.001, 4.799, -18.453], [-10.042, 5.428, -18.481], [-6.566, 7.869, -18.457], [-3.975, 4.181, -18.456], [-3.549, 7.248, -18.449], [0.842, 4.824, -17.083], [-2.643, 2.317, -17.056], [-7.878, 9.731, -17.045], [0.404, 1.722, -17.035], [-4.826, 9.118, -16.976], [-8.298, 6.658, -16.977], [-5.741, 2.928, -16.966], [-2.231, 5.413, -16.938], [-5.283, 6.019, -16.914], [-0.82, 3.497, -15.361], [-3.959, 4.037, -15.283], [-10.069, 5.391, -15.271], [2.1, 3.132, -15.286], [-0.356, 6.616, -15.267], [2.578, 6.014, -15.16], [-6.686, 7.983, -15.132], [-3.752, 7.321, -15.053], [-6.86, 4.77, -15.002], [0.716, 4.829, -14.168], [-4.904, 9.224, -14.148], [-7.9, 9.834, -14.131], [-2.562, 2.347, -14.037], [-1.75, 8.236, -14.015], [-8.653, 6.866, -14.001], [0.428, 1.711, -13.928], [-4.824, 5.683, -13.809], [-2.092, 5.307, -13.748], [-6.947, 5.919, -12.756], [-5.717, 7.927, -12.332], [-9.91, 8.053, -11.856], [0.118, 4.217, -11.806], [-7.75, 9.304, -11.805], [-2.011, 2.97, -11.773], [-3.918, 4.477, -11.644], [-5.768, 2.966, -11.623], [-7.9, 4.054, -11.518], [-5.903, 7.039, -9.956], [-7.869, 10.938, -9.949], [-1.906, 1.399, -9.899], [-9.866, 6.801, -9.813], [0.062, 5.574, -9.834], [-1.879, 6.973, -9.779], [-7.834, 5.556, -9.677], [-3.918, 5.723, -9.672], [-9.833, 8.261, -7.884], [-1.929, 2.77, -7.89], [-5.902, 8.328, -7.907], [-7.886, 9.677, -7.89], [-5.839, 2.814, -7.818], [0.026, 4.168, -7.868], [-3.876, 4.195, -7.822], [-7.842, 4.15, -7.769], [-7.841, 5.558, -5.851], [-3.908, 5.565, -5.863], [-0.017, -0.025, -5.912], [0.013, 5.544, -5.891], [-5.882, 6.949, -5.915], [-1.938, 6.939, -5.88], [-9.819, 6.919, -5.887], [-1.949, 1.396, -5.902], [-5.881, 8.317, -3.921], [-5.881, 2.772, -3.921], [1.96, 2.772, -3.921], [-1.96, 2.772, -3.921], [-7.841, 4.158, -3.921], [-3.921, 4.158, -3.921], [-7.841, 9.703, -3.921], [0.0, 4.158, -3.921], [-7.841, 5.545, -1.96], [-3.921, 5.545, -1.96], [0.0, 0.0, -1.96], [0.0, 5.545, -1.96], [-5.881, 6.931, -1.96], [-1.96, 6.931, -1.96], [-9.802, 6.931, -1.96], [-1.96, 1.386, -1.96], [-5.881, 8.317, 0.0], [-5.881, 2.772, 0.0], [1.96, 2.772, 0.0], [-1.96, 2.772, 0.0], [-7.841, 4.158, 0.0], [-3.921, 4.158, 0.0], [-7.841, 9.703, 0.0], [0.0, 4.158, 0.0], [-7.841, 5.545, 1.96], [-3.921, 5.545, 1.96], [0.0, 0.0, 1.96], [0.0, 5.545, 1.96], [-5.881, 6.931, 1.96], [-1.96, 6.931, 1.96], [-9.802, 6.931, 1.96], [-1.96, 1.386, 1.96], [-5.881, 8.317, 3.921], [-5.881, 2.772, 3.921], [1.96, 2.772, 3.921], [-1.96, 2.772, 3.921], [-7.841, 4.158, 3.921], [-3.921, 4.158, 3.921], [-7.841, 9.703, 3.921], [0.0, 4.158, 3.921], [-7.83, 5.546, 5.891], [-3.937, 5.522, 5.907], [0.004, 0.019, 5.866], [-0.016, 5.54, 5.869], [-5.871, 6.94, 5.896], [-1.98, 6.92, 5.885], [-9.785, 6.935, 5.882], [-1.978, 1.387, 5.896], [-0.02, 4.116, 7.795], [-7.81, 9.726, 7.818], [-7.82, 4.185, 7.875], [-9.773, 8.34, 7.834], [-3.975, 4.138, 7.89], [-5.854, 8.333, 7.866], [-2.008, 2.756, 7.88], [-1.997, 8.27, 7.873], [-11.734, 5.651, 9.71], [-0.05, 5.481, 9.738], [-2.036, 6.817, 9.807], [-9.743, 6.986, 9.817], [-2.002, 1.332, 9.823], [-7.789, 5.599, 9.843], [-5.854, 6.998, 9.875], [-3.995, 5.46, 9.914], [-0.11, 4.041, 11.634], [-7.866, 9.979, 11.709], [-9.728, 8.472, 11.724], [-3.956, 3.913, 11.79], [-5.909, 8.518, 11.794], [-7.715, 4.257, 11.824], [-2.083, 8.113, 11.815], [-2.01, 2.52, 11.926], [-0.14, 5.74, 13.449], [-9.622, 5.163, 13.836], [3.255, 5.439, 13.942], [-2.937, 7.196, 13.957], [-6.138, 7.76, 14.062], [-9.301, 8.052, 14.08], [-2.221, 1.604, 14.102], [-3.498, 4.061, 14.164], [-6.771, 4.726, 14.216], [-0.772, 3.358, 14.473], [-4.811, 5.93, 15.093], [1.241, 4.422, 15.161], [-1.804, 5.365, 15.201], [0.556, 1.508, 15.231], [-5.325, 3.081, 15.246], [-7.842, 6.483, 15.327], [-7.543, 9.408, 15.36], [-4.372, 8.893, 15.372], [0.016, 6.543, 16.873], [2.924, 5.817, 16.989], [-9.678, 5.226, 16.998], [-3.081, 7.136, 17.016], [-3.506, 4.056, 17.024], [-9.284, 8.276, 17.065], [-6.556, 4.657, 17.077], [-6.144, 7.684, 17.081], [-0.5, 3.389, 17.136], [-1.768, 5.294, 18.472], [-5.233, 2.784, 18.501], [-7.492, 9.542, 18.515], [-7.922, 6.461, 18.525], [0.762, 1.505, 18.538], [1.24, 4.653, 18.539], [-4.412, 8.947, 18.533], [-4.817, 5.883, 18.546], [-2.255, 2.136, 18.574], [2.981, 5.84, 20.094], [-9.231, 8.315, 20.068], [-9.661, 5.228, 20.067], [-0.066, 6.474, 20.083], [-0.501, 3.404, 20.083], [-3.078, 7.116, 20.065], [-3.511, 4.033, 20.058], [-6.169, 7.713, 20.07], [-6.578, 4.63, 20.065], [0.798, 1.542, 21.604], [-7.484, 9.547, 21.603], [-7.914, 6.474, 21.587], [-2.238, 2.164, 21.617], [1.239, 4.624, 21.618], [-5.26, 2.79, 21.593], [-1.791, 5.248, 21.613], [-4.411, 8.944, 21.592], [-4.832, 5.868, 21.582], [2.98, 5.858, 23.152], [-9.226, 8.316, 23.14], [-9.661, 5.246, 23.118], [-0.053, 6.48, 23.151], [-0.496, 3.389, 23.15], [-3.085, 7.098, 23.116], [-3.529, 4.018, 23.134], [-6.162, 7.711, 23.101], [-6.58, 4.638, 23.101]]}, "structure_relaxed_in_r2scan": {"lattice_angstrom": [[3.921, 5.545, 0.0], [-11.762, 5.545, 0.0], [4.742, -2.614, 43.167]], "species": ["Rh", "Rh", "Rh", "Rh", "Rh", "Rh", "Rh", "Rh", "Rh", "Mg", "Mg", "Mg", "Mg", "Mg", "Mg", "Mg", "Mg", "Mg", "Rh", "Rh", "Rh", "Rh", "Rh", "Rh", "Rh", "Rh", "Rh", "Si", "Si", "Si", "Ge", "Ge", "Ge", "Ge", "Si", "Mg", "Si", "Rh", "Si", "Ge", "Ge", "Si", "Ge", "Si", "Ge", "Ge", "Si", "Ge", "Ge", "Si", "Ge", "Si", "Si", "Si", "Si", "Si", "Ge", "Si", "Ge", "Ge", "Ge", "Si", "Si", "Si", "Si", "Ge", "Ge", "Ge", "Ge", "Si", "Si", "Si", "Si", "Ge", "Ge", "Ge", "Ge", "Si", "Si", "Si", "Si", "Ge", "Ge", "Ge", "Ge", "Si", "Si", "Si", "Si", "Ge", "Ge", "Ge", "Ge", "Si", "Si", "Si", "Si", "Ge", "Ge", "Ge", "Ge", "Si", "Si", "Si", "Si", "Ge", "Ge", "Ge", "Ge", "Si", "Si", "Si", "Si", "Ge", "Ge", "Ge", "Ge", "Ge", "Ge", "Ge", "Si", "Ge", "Si", "Si", "Si", "Si", "Si", "Ge", "Ge", "Ge", "Si", "Ge", "Si", "Ge", "Ge", "Si", "Ge", "Si", "Ge", "Si", "Si", "Ge", "Mg", "Si", "Ge", "Ge", "Ge", "Rh", "Si", "Si", "Si", "Rh", "Rh", "Rh", "Rh", "Rh", "Rh", "Rh", "Rh", "Mg", "Mg", "Mg", "Mg", "Mg", "Mg", "Mg", "Mg", "Mg", "Rh", "Rh", "Rh", "Rh", "Rh", "Rh", "Rh", "Rh", "Rh", "Mg", "Mg", "Mg", "Mg", "Mg", "Mg", "Mg", "Mg", "Mg", "Rh", "Rh", "Rh", "Rh", "Rh", "Rh", "Rh", "Rh", "Rh", "Mg", "Mg", "Mg", "Mg", "Mg", "Mg", "Mg", "Mg", "Mg"], "cartesian_positions_angstrom": [[2.628, 6.014, -18.533], [-0.88, 3.545, -18.526], [-9.593, 8.491, -18.519], [-0.48, 6.629, -18.498], [-6.982, 4.781, -18.464], [-10.018, 5.406, -18.483], [-6.532, 7.859, -18.465], [-3.943, 4.156, -18.475], [-3.511, 7.235, -18.46], [0.863, 4.815, -17.061], [-2.61, 2.297, -17.044], [-7.847, 9.704, -17.015], [0.437, 1.699, -17.011], [-4.795, 9.1, -16.966], [-8.262, 6.641, -16.969], [-5.7, 2.92, -16.968], [-2.197, 5.383, -16.939], [-5.257, 6.0, -16.929], [-0.799, 3.467, -15.333], [-3.928, 4.041, -15.27], [-10.012, 5.365, -15.27], [2.106, 3.117, -15.28], [-0.351, 6.623, -15.268], [2.59, 6.0, -15.166], [-6.608, 7.948, -15.144], [-3.664, 7.277, -15.139], [-6.832, 4.763, -15.022], [0.73, 4.825, -14.147], [-4.841, 9.174, -14.132], [-7.851, 9.818, -14.123], [-2.547, 2.327, -14.014], [-1.747, 8.238, -14.001], [-8.617, 6.889, -14.003], [0.468, 1.651, -13.882], [-4.81, 5.721, -13.826], [-2.069, 5.319, -13.743], [-6.925, 5.9, -12.75], [-5.793, 7.952, -12.296], [-9.945, 8.02, -11.827], [0.112, 4.223, -11.798], [-7.816, 9.316, -11.778], [-2.025, 2.959, -11.751], [-3.945, 4.472, -11.66], [-5.812, 2.978, -11.613], [-7.944, 4.068, -11.506], [-5.943, 7.057, -9.938], [-7.899, 10.933, -9.905], [-1.929, 1.408, -9.87], [-9.893, 6.794, -9.781], [0.036, 5.583, -9.823], [-1.906, 6.983, -9.782], [-7.855, 5.557, -9.651], [-3.947, 5.736, -9.687], [-9.85, 8.265, -7.861], [-1.944, 2.786, -7.879], [-5.92, 8.335, -7.888], [-7.907, 9.678, -7.86], [-5.853, 2.821, -7.821], [0.012, 4.178, -7.862], [-3.896, 4.21, -7.835], [-7.856, 4.145, -7.756], [-7.851, 5.553, -5.845], [-3.912, 5.564, -5.867], [-0.03, -0.016, -5.895], [0.004, 5.547, -5.886], [-5.89, 6.943, -5.911], [-1.945, 6.945, -5.883], [-9.83, 6.916, -5.878], [-1.964, 1.404, -5.898], [-5.881, 8.317, -3.921], [-5.881, 2.772, -3.921], [1.96, 2.772, -3.921], [-1.96, 2.772, -3.921], [-7.841, 4.158, -3.921], [-3.921, 4.158, -3.921], [-7.841, 9.703, -3.921], [0.0, 4.158, -3.921], [-7.841, 5.545, -1.96], [-3.921, 5.545, -1.96], [0.0, 0.0, -1.96], [0.0, 5.545, -1.96], [-5.881, 6.931, -1.96], [-1.96, 6.931, -1.96], [-9.802, 6.931, -1.96], [-1.96, 1.386, -1.96], [-5.881, 8.317, 0.0], [-5.881, 2.772, 0.0], [1.96, 2.772, 0.0], [-1.96, 2.772, 0.0], [-7.841, 4.158, 0.0], [-3.921, 4.158, 0.0], [-7.841, 9.703, 0.0], [0.0, 4.158, 0.0], [-7.841, 5.545, 1.96], [-3.921, 5.545, 1.96], [0.0, 0.0, 1.96], [0.0, 5.545, 1.96], [-5.881, 6.931, 1.96], [-1.96, 6.931, 1.96], [-9.802, 6.931, 1.96], [-1.96, 1.386, 1.96], [-5.881, 8.317, 3.921], [-5.881, 2.772, 3.921], [1.96, 2.772, 3.921], [-1.96, 2.772, 3.921], [-7.841, 4.158, 3.921], [-3.921, 4.158, 3.921], [-7.841, 9.703, 3.921], [0.0, 4.158, 3.921], [-7.824, 5.545, 5.885], [-3.932, 5.519, 5.902], [0.01, 0.015, 5.864], [-0.011, 5.543, 5.857], [-5.864, 6.937, 5.889], [-1.979, 6.921, 5.882], [-9.781, 6.935, 5.88], [-1.971, 1.389, 5.894], [-0.01, 4.122, 7.77], [-7.796, 9.713, 7.802], [-7.814, 4.187, 7.867], [-9.767, 8.343, 7.824], [-3.969, 4.14, 7.886], [-5.841, 8.326, 7.854], [-1.996, 2.767, 7.87], [-1.992, 8.27, 7.867], [-11.722, 5.635, 9.68], [-0.028, 5.489, 9.696], [-2.018, 6.813, 9.79], [-9.742, 6.98, 9.797], [-1.976, 1.327, 9.794], [-7.787, 5.595, 9.833], [-5.839, 6.985, 9.854], [-3.974, 5.443, 9.913], [-0.114, 4.04, 11.575], [-7.855, 9.961, 11.684], [-9.74, 8.469, 11.698], [-3.93, 3.885, 11.805], [-5.902, 8.492, 11.766], [-7.694, 4.25, 11.816], [-2.075, 8.089, 11.803], [-1.985, 2.495, 11.888], [-0.086, 5.663, 13.434], [-9.619, 5.158, 13.818], [3.263, 5.39, 13.91], [-2.913, 7.21, 13.97], [-6.145, 7.761, 14.033], [-9.335, 8.067, 14.064], [-2.153, 1.549, 14.057], [-3.564, 4.151, 14.18], [-6.802, 4.747, 14.196], [-0.807, 3.358, 14.51], [-4.856, 5.984, 15.136], [1.236, 4.401, 15.197], [-1.788, 5.389, 15.206], [0.579, 1.473, 15.234], [-5.377, 3.134, 15.272], [-7.879, 6.499, 15.319], [-7.536, 9.394, 15.354], [-4.399, 8.904, 15.374], [0.0, 6.557, 16.869], [2.929, 5.798, 16.977], [-9.68, 5.22, 16.99], [-3.082, 7.152, 17.007], [-3.503, 4.07, 17.005], [-9.289, 8.275, 17.068], [-6.577, 4.68, 17.072], [-6.158, 7.689, 17.086], [-0.502, 3.401, 17.145], [-1.77, 5.306, 18.484], [-5.223, 2.79, 18.509], [-7.498, 9.55, 18.531], [-7.941, 6.467, 18.547], [0.748, 1.498, 18.552], [1.232, 4.668, 18.539], [-4.41, 8.955, 18.552], [-4.811, 5.889, 18.548], [-2.255, 2.136, 18.562], [2.967, 5.84, 20.102], [-9.243, 8.324, 20.072], [-9.667, 5.226, 20.079], [-0.066, 6.479, 20.091], [-0.507, 3.411, 20.088], [-3.077, 7.125, 20.07], [-3.51, 4.037, 20.057], [-6.169, 7.712, 20.076], [-6.573, 4.635, 20.07], [0.79, 1.545, 21.614], [-7.491, 9.549, 21.613], [-7.919, 6.476, 21.593], [-2.246, 2.173, 21.633], [1.232, 4.625, 21.63], [-5.257, 2.799, 21.604], [-1.794, 5.252, 21.62], [-4.412, 8.952, 21.602], [-4.825, 5.868, 21.59], [2.971, 5.864, 23.153], [-9.23, 8.314, 23.144], [-9.663, 5.245, 23.126], [-0.059, 6.481, 23.156], [-0.5, 3.392, 23.16], [-3.087, 7.099, 23.124], [-3.532, 4.026, 23.148], [-6.162, 7.713, 23.111], [-6.58, 4.642, 23.111]]}}, {"contact_face": "(210)", "contact_strains_percent": [3.6, -1.7], "area_angstrom2": 65.2, "formula": "Ge36Mg26Rh32Si38", "electron_barrier_eV": 0.83, "hole_barrier_eV": 0.2, "interface_energy_J_per_m2": -0.5, "depth_of_the_deepest_atom_whose_bonding_differs_from_the_bulks_angstrom": 4.0, "k_mesh": [4, 4, 1], "largest_force_eV_per_angstrom": 0.036, "relaxation_settled": true, "thickest_mixed_layer_angstrom": 2.4, "contact_atoms": 58, "contact_atoms_over_3.6_angstrom_from_the_semiconductors": 30, "structure_from_the_learned_potential": {"lattice_angstrom": [[3.921, 5.545, 0.0], [-7.841, 5.545, 0.0], [1.053, 2.603, 36.685]], "species": ["Rh", "Rh", "Rh", "Mg", "Mg", "Mg", "Rh", "Rh", "Rh", "Ge", "Mg", "Mg", "Si", "Rh", "Rh", "Si", "Ge", "Rh", "Si", "Rh", "Si", "Ge", "Ge", "Si", "Si", "Ge", "Ge", "Si", "Si", "Ge", "Ge", "Si", "Si", "Si", "Si", "Ge", "Ge", "Ge", "Si", "Si", "Si", "Ge", "Ge", "Ge", "Si", "Si", "Si", "Ge", "Ge", "Ge", "Si", "Si", "Si", "Ge", "Ge", "Ge", "Si", "Si", "Si", "Ge", "Ge", "Ge", "Si", "Si", "Si", "Ge", "Ge", "Ge", "Si", "Si", "Si", "Ge", "Ge", "Ge", "Ge", "Si", "Ge", "Ge", "Si", "Si", "Ge", "Ge", "Si", "Si", "Si", "Ge", "Rh", "Ge", "Si", "Si", "Rh", "Rh", "Rh", "Mg", "Mg", "Mg", "Rh", "Rh", "Rh", "Mg", "Mg", "Mg", "Rh", "Rh", "Rh", "Mg", "Mg", "Mg", "Rh", "Rh", "Rh", "Mg", "Mg", "Mg", "Rh", "Rh", "Rh", "Mg", "Mg", "Mg", "Rh", "Rh", "Rh", "Mg", "Mg", "Mg", "Rh", "Rh", "Rh", "Mg", "Mg", "Mg"], "cartesian_positions_angstrom": [[-1.198, 5.32, -15.123], [1.405, 3.453, -15.169], [-3.792, 7.173, -15.122], [1.261, 6.11, -14.477], [-1.298, 7.919, -14.47], [-3.943, 9.716, -14.509], [-0.078, 1.194, -13.68], [-2.857, 3.309, -13.754], [-5.379, 5.042, -13.674], [-5.526, 7.496, -13.456], [-0.002, 3.988, -12.961], [-2.758, 5.874, -12.996], [-1.709, 1.982, -12.312], [-2.602, 8.398, -12.081], [2.077, 5.321, -11.38], [-4.371, 3.86, -11.898], [-7.171, 5.171, -11.964], [-0.112, 7.012, -11.625], [-4.94, 8.611, -11.43], [-1.977, 3.911, -11.049], [-0.022, 4.972, -10.305], [-2.138, 7.054, -10.101], [-5.697, 6.962, -9.791], [3.887, 5.79, -9.723], [-3.864, 5.314, -9.887], [1.907, 7.319, -9.806], [0.028, 4.198, -7.944], [-1.972, 8.262, -7.95], [-5.843, 8.346, -7.834], [-3.878, 9.742, -7.884], [-3.965, 4.141, -7.807], [-1.977, 2.836, -7.701], [-3.943, 5.55, -5.878], [-7.809, 5.537, -5.887], [-0.001, 5.532, -5.923], [-1.969, 6.931, -5.924], [-5.875, 6.958, -5.874], [1.974, 6.892, -5.843], [-1.96, 8.317, -3.921], [-5.881, 8.317, -3.921], [-1.96, 2.772, -3.921], [-3.921, 4.158, -3.921], [-3.921, 9.703, -3.921], [0.0, 4.158, -3.921], [-3.921, 5.545, -1.96], [0.0, 0.0, -1.96], [0.0, 5.545, -1.96], [-1.96, 6.931, -1.96], [-5.881, 6.931, -1.96], [1.96, 6.931, -1.96], [-1.96, 8.317, 0.0], [-5.881, 8.317, 0.0], [-1.96, 2.772, 0.0], [-3.921, 4.158, 0.0], [-3.921, 9.703, 0.0], [0.0, 4.158, 0.0], [-3.921, 5.545, 1.96], [-7.841, 5.545, 1.96], [0.0, 5.545, 1.96], [-1.96, 6.931, 1.96], [-5.881, 6.931, 1.96], [1.96, 6.931, 1.96], [-1.96, 8.317, 3.921], [1.96, 2.772, 3.921], [-1.96, 2.772, 3.921], [-3.921, 4.158, 3.921], [-3.921, 9.703, 3.921], [0.0, 4.158, 3.921], [-3.92, 5.508, 5.889], [-7.91, 5.512, 5.914], [0.049, 5.617, 5.856], [-1.971, 6.899, 5.826], [-5.925, 6.861, 5.837], [1.999, 7.04, 5.995], [0.053, 4.385, 7.883], [1.819, 2.718, 7.747], [-3.869, 4.043, 7.801], [-4.028, 9.568, 7.828], [-2.006, 8.269, 7.812], [-1.791, 2.746, 8.185], [-2.037, 6.1, 9.183], [-6.471, 6.819, 9.604], [-4.608, 5.22, 9.782], [3.47, 4.832, 10.093], [0.77, 5.904, 9.807], [-1.795, 8.529, 10.336], [-1.202, 1.608, 10.172], [-0.845, 3.909, 11.354], [-5.961, 7.972, 11.622], [-3.401, 6.229, 11.62], [-0.95, 6.437, 11.381], [1.62, 4.802, 11.687], [-3.726, 8.753, 11.754], [-2.482, 1.978, 12.533], [-7.581, 5.755, 12.631], [-4.937, 3.967, 12.672], [0.153, 2.749, 13.23], [-2.432, 4.676, 13.155], [-5.04, 6.579, 13.283], [0.024, 5.385, 13.98], [-2.536, 7.29, 14.029], [2.64, 3.605, 14.089], [-2.703, 9.871, 14.656], [-0.077, 7.993, 14.624], [2.492, 6.177, 14.639], [-4.139, 5.016, 15.384], [-6.791, 6.867, 15.415], [-1.565, 3.18, 15.373], [-1.672, 5.756, 16.037], [-4.29, 7.608, 16.056], [0.904, 3.908, 16.042], [-1.802, 8.342, 16.713], [-4.443, 10.206, 16.726], [0.792, 6.495, 16.713], [-3.252, 3.531, 17.41], [-5.862, 5.372, 17.414], [-0.666, 1.691, 17.421], [-3.384, 6.116, 18.096], [-6.016, 7.961, 18.093], [-0.785, 4.269, 18.114], [-0.902, 6.85, 18.772], [-3.511, 8.708, 18.751], [1.685, 5.017, 18.766], [-4.936, 3.882, 19.454], [-7.573, 5.736, 19.445], [-2.37, 2.073, 19.465], [-2.489, 4.656, 20.184], [-5.103, 6.445, 20.156], [0.107, 2.756, 20.184], [-2.641, 7.251, 20.775], [-5.242, 9.022, 20.712], [-0.013, 5.363, 20.84]]}, "structure_relaxed_in_r2scan": {"lattice_angstrom": [[3.921, 5.545, 0.0], [-7.841, 5.545, 0.0], [1.093, 2.53, 36.698]], "species": ["Rh", "Rh", "Rh", "Mg", "Mg", "Mg", "Rh", "Rh", "Rh", "Ge", "Mg", "Mg", "Si", "Rh", "Rh", "Si", "Ge", "Rh", "Si", "Rh", "Si", "Ge", "Ge", "Si", "Si", "Ge", "Ge", "Si", "Si", "Ge", "Ge", "Si", "Si", "Si", "Si", "Ge", "Ge", "Ge", "Si", "Si", "Si", "Ge", "Ge", "Ge", "Si", "Si", "Si", "Ge", "Ge", "Ge", "Si", "Si", "Si", "Ge", "Ge", "Ge", "Si", "Si", "Si", "Ge", "Ge", "Ge", "Si", "Si", "Si", "Ge", "Ge", "Ge", "Si", "Si", "Si", "Ge", "Ge", "Ge", "Ge", "Si", "Ge", "Ge", "Si", "Si", "Ge", "Ge", "Si", "Si", "Si", "Ge", "Rh", "Ge", "Si", "Si", "Rh", "Rh", "Rh", "Mg", "Mg", "Mg", "Rh", "Rh", "Rh", "Mg", "Mg", "Mg", "Rh", "Rh", "Rh", "Mg", "Mg", "Mg", "Rh", "Rh", "Rh", "Mg", "Mg", "Mg", "Rh", "Rh", "Rh", "Mg", "Mg", "Mg", "Rh", "Rh", "Rh", "Mg", "Mg", "Mg", "Rh", "Rh", "Rh", "Mg", "Mg", "Mg"], "cartesian_positions_angstrom": [[-1.261, 5.333, -15.116], [1.347, 3.51, -15.159], [-3.858, 7.24, -15.128], [1.204, 6.16, -14.475], [-1.352, 7.952, -14.485], [-3.99, 9.792, -14.507], [-0.179, 1.335, -13.618], [-2.881, 3.347, -13.787], [-5.405, 5.072, -13.655], [-5.579, 7.541, -13.463], [-0.035, 4.023, -12.935], [-2.855, 5.927, -13.016], [-1.926, 2.057, -12.219], [-2.669, 8.456, -12.098], [2.054, 5.439, -11.308], [-4.375, 3.746, -11.941], [-7.241, 5.215, -11.997], [-0.348, 6.804, -11.913], [-5.009, 8.68, -11.409], [-1.943, 4.167, -11.096], [0.051, 5.033, -10.233], [-2.2, 7.007, -10.203], [-5.64, 6.923, -9.82], [3.935, 5.771, -9.69], [-3.874, 5.211, -9.896], [2.31, 7.537, -9.777], [0.053, 4.214, -7.902], [-1.962, 8.191, -7.968], [-5.828, 8.316, -7.84], [-3.856, 9.705, -7.876], [-3.975, 4.105, -7.791], [-1.959, 2.858, -7.64], [-3.944, 5.534, -5.871], [-7.788, 5.525, -5.884], [0.022, 5.544, -5.892], [-1.966, 6.906, -5.922], [-5.862, 6.953, -5.872], [1.999, 6.885, -5.826], [-1.96, 8.317, -3.921], [-5.881, 8.317, -3.921], [-1.96, 2.772, -3.921], [-3.921, 4.158, -3.921], [-3.921, 9.703, -3.921], [0.0, 4.158, -3.921], [-3.921, 5.545, -1.96], [0.0, 0.0, -1.96], [0.0, 5.545, -1.96], [-1.96, 6.931, -1.96], [-5.881, 6.931, -1.96], [1.96, 6.931, -1.96], [-1.96, 8.317, 0.0], [-5.881, 8.317, 0.0], [-1.96, 2.772, 0.0], [-3.921, 4.158, 0.0], [-3.921, 9.703, 0.0], [0.0, 4.158, 0.0], [-3.921, 5.545, 1.96], [-7.841, 5.545, 1.96], [0.0, 5.545, 1.96], [-1.96, 6.931, 1.96], [-5.881, 6.931, 1.96], [1.96, 6.931, 1.96], [-1.96, 8.317, 3.921], [1.96, 2.772, 3.921], [-1.96, 2.772, 3.921], [-3.921, 4.158, 3.921], [-3.921, 9.703, 3.921], [0.0, 4.158, 3.921], [-3.913, 5.518, 5.871], [-7.908, 5.518, 5.904], [0.059, 5.614, 5.849], [-1.956, 6.896, 5.821], [-5.922, 6.862, 5.827], [2.002, 7.048, 5.987], [0.056, 4.365, 7.873], [1.84, 2.721, 7.736], [-3.844, 4.072, 7.793], [-4.013, 9.581, 7.822], [-1.988, 8.292, 7.778], [-1.784, 2.743, 8.184], [-1.992, 6.123, 9.174], [-6.477, 6.823, 9.599], [-4.617, 5.229, 9.749], [3.533, 4.83, 10.097], [0.736, 5.901, 9.832], [-1.751, 8.57, 10.286], [-1.21, 1.567, 10.187], [-0.864, 3.903, 11.356], [-5.962, 7.956, 11.625], [-3.445, 6.149, 11.63], [-1.015, 6.493, 11.429], [1.641, 4.801, 11.682], [-3.697, 8.693, 11.74], [-2.49, 1.97, 12.531], [-7.592, 5.739, 12.631], [-4.938, 3.924, 12.693], [0.158, 2.749, 13.213], [-2.428, 4.658, 13.158], [-5.058, 6.543, 13.278], [0.025, 5.378, 13.972], [-2.56, 7.278, 14.027], [2.64, 3.582, 14.083], [-2.7, 9.874, 14.676], [-0.092, 7.975, 14.638], [2.487, 6.165, 14.639], [-4.128, 5.006, 15.384], [-6.802, 6.878, 15.409], [-1.565, 3.174, 15.361], [-1.67, 5.762, 16.041], [-4.289, 7.605, 16.08], [0.903, 3.914, 16.057], [-1.8, 8.338, 16.723], [-4.447, 10.21, 16.723], [0.79, 6.492, 16.72], [-3.254, 3.519, 17.416], [-5.861, 5.367, 17.413], [-0.675, 1.689, 17.436], [-3.387, 6.094, 18.107], [-6.032, 7.95, 18.111], [-0.794, 4.26, 18.119], [-0.918, 6.835, 18.789], [-3.531, 8.694, 18.74], [1.678, 4.999, 18.77], [-4.944, 3.852, 19.475], [-7.589, 5.708, 19.458], [-2.4, 2.051, 19.479], [-2.484, 4.633, 20.181], [-5.128, 6.411, 20.154], [0.071, 2.717, 20.192], [-2.679, 7.239, 20.785], [-5.267, 8.991, 20.75], [-0.01, 5.316, 20.843]]}}], "notes_on_the_results": {"notes": ["in all of its cells the two crystals have mixed, so the interface isn't abrupt: the barrier there is that of the mixed layer found, and not of the contact's own crystal and face, and the interface energy includes the heat of that reaction, as far as this thin cell and short search let it go", "the search could add or remove atoms at the chemical potentials given, as if from a reservoir, and the interface energy includes what that gained; had the two crystals been their only source, with pure elements left over, the same cells would give −0.27 J/m², or less if those elements reacted in turn"]}, "run_times": ["structure search with the learned potential PET-MAD, 7 runs (100 to 247 atoms): 308 to 1,542 s each on 16 vCPUs (AMD EPYC, Intel Xeon).", "r²SCAN relaxation in our DFT code, 4 runs (100 to 204 atoms): 56 to 1,370 s each on 16 vCPUs (AMD EPYC, Intel Xeon).", "r²SCAN single point in our DFT code (196 atoms): 666 s on 60 vCPUs (AMD EPYC).", "r²SCAN single point in our DFT code, 3 runs (100 to 204 atoms): 107 to 871 s each on 16 vCPUs (AMD EPYC, Intel Xeon)."]}